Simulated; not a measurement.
{"formula": "LaCuOSe", "space_group": "P4/nmm", "property": "the gap and the moments in a hybrid functional", "method": {"name": "a hybrid functional, starting from the crystal as relaxed in r²SCAN", "program": "dft", "settings": {"hybrid": "B3LYP"}, "run_in": "B3LYP", "as_run": ["The DFT code calculated the crystal as relaxed in r²SCAN, with no atom moved, in B3LYP, which has 20% exact exchange at every range, with parameters fitted to molecules."], "in_general": "Bands and any moments are made self-consistent in the hybrid from the ground state's magnetic order, with atoms held and without spin–orbit coupling. The less a crystal screens, the more exact exchange it needs. In our tests against 125 nonmagnetic solids' measured gaps, HSE06 was mostly nearer where PBE0 gave under 5 eV, which averaged 0.5 too wide. PBE0 was nearer above. Beyond 6.5 eV both fell short. The DFT code gives the levels and the moments, and our own scripts find the band edges among them."}, "notes": ["The DFT code calculated the crystal as relaxed in r²SCAN, with no atom moved, in B3LYP, which has 20% exact exchange at every range, with parameters fitted to molecules."], "values": {"band_gap_by_B3LYP_in_eV": 3.15}, "structure": {"origin_choice": 2, "cell": {"a": 4.057, "c": 8.815}, "sites": [["La", "2c", 0.25, 0.25, 0.3596], ["Cu", "2a", 0.75, 0.25, 0], ["O", "2b", 0.75, 0.25, 0.5], ["Se", "2c", 0.25, 0.25, 0.8331]], "relaxed_in": "r²SCAN", "starting_structure": "a measured one from the Crystallography Open Database"}, "notes_on_the_results": {"notes": ["Band gap (B3LYP): 3.15 eV, direct, at Γ. r²SCAN's own gap is 1.84 eV, and direct."]}, "run_times": {"this_calculation": ["B3LYP single point with band energies (8 atoms, 64 k-points, bands at 2 k-points): 36 s on 16 vCPUs (AMD EPYC)."]}}